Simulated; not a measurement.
{"formula": "Cu2VO4(OH)", "space_group": "P2_12_12_1", "property": "magnetic ordering temperature, exchange couplings and magnons", "method": {"name": "r²SCAN+U (U = 3 eV on Cu and 1 eV on V) fit to collinear orders' energies, with a classical Monte Carlo", "program": "The DFT code and UppASD 6.0.2", "known_error": "Our tests had too few crystals with such spins to give its error."}, "notes": ["These values belong to the calculated collinear order, which may well not be the real one, and another order would have others.", "The couplings are from the energies of collinear orders, with the relaxed crystal held. 120 runs were made, in cells of up to 144 atoms. The k-meshes have 6 to 12 points.", "The magnons are from linear spin-wave theory without anisotropy.", "Without a U, this fit gave KCuF₃ five times its measured temperature, so with spins on Cu its temperatures may be far too high.", "The Curie–Weiss temperature is much rougher than an ordering temperature, and can have the wrong sign where couplings compete.", "A coupling's neighbours are the number of such pairs that an atom of its first site has, on average.", "With the same couplings, quantum spins S would have mean-field and Curie–Weiss temperatures (S + 1)/S times as large as these classical ones.", "With a U the couplings and magnons may still be too strong. Classical spins order too low, which can hide that in the temperature.", "An element's sites are numbered as they come in the structure.", "The remaining notes are on the crystal's structure and ground state.", "In our tests on ten oxides and oxychlorides of divalent Cu, the gap in r²SCAN with a U missed measured ones by 0.4 eV on average, and was from 1.0 too narrow to 0.4 too wide.", "r²SCAN+U can choose the wrong magnetic order, or give one to a crystal that really has none."], "caution": "Some of these results are doubtful; see the notes after them.", "values": {"neel_temperature_K": 14, "mean_field_temperature_K": 34, "curie_weiss_temperature_K": -12, "model_keeps_the_order": true, "magnon_bandwidth_meV": 25, "fastest_magnon_speed_km_per_s": 3.7, "slowest_magnon_speed_km_per_s": 0.89, "mean_spins_with_what_they_induce_μB": {"Cu1": 1.0, "Cu2": 1.0, "Cu3": 1.0, "Cu4": 1.0}, "chief_couplings": [{"pair": "Cu2–Cu3", "distance_Å": 2.96, "neighbours": 1, "spins": "parallel", "J_meV": 1.38}, {"pair": "Cu2–Cu3", "distance_Å": 4.82, "neighbours": 1, "spins": "parallel", "J_meV": 0.03}, {"pair": "Cu2–Cu3", "distance_Å": 5.25, "neighbours": 1, "spins": "opposed", "J_meV": 0.17}, {"pair": "Cu2–Cu3", "distance_Å": 5.35, "neighbours": 1, "spins": "parallel", "J_meV": 0.04}, {"pair": "Cu2–Cu3", "distance_Å": 6.3, "neighbours": 1, "spins": "parallel", "J_meV": 0.13}, {"pair": "Cu1–Cu2", "distance_Å": 2.97, "neighbours": 1, "spins": "opposed", "J_meV": -2.13}, {"pair": "Cu1–Cu2", "distance_Å": 3.09, "neighbours": 1, "spins": "opposed", "J_meV": -4.12}, {"pair": "Cu1–Cu2", "distance_Å": 6.01, "neighbours": 1, "spins": "opposed", "J_meV": -0.37}, {"pair": "Cu1–Cu2", "distance_Å": 6.05, "neighbours": 1, "spins": "opposed", "J_meV": -0.06}, {"pair": "Cu1–Cu2", "distance_Å": 6.43, "neighbours": 1, "spins": "opposed", "J_meV": -0.03}, {"pair": "Cu1–Cu2", "distance_Å": 6.47, "neighbours": 1, "spins": "opposed", "J_meV": -0.06}, {"pair": "Cu2–Cu4", "distance_Å": 3.0, "neighbours": 1, "spins": "opposed", "J_meV": 0.16}, {"pair": "Cu2–Cu4", "distance_Å": 3.52, "neighbours": 1, "spins": "opposed", "J_meV": 0.12}, {"pair": "Cu2–Cu4", "distance_Å": 5.11, "neighbours": 1, "spins": "opposed", "J_meV": 0.14}, {"pair": "Cu2–Cu4", "distance_Å": 5.47, "neighbours": 1, "spins": "parallel", "J_meV": 0.03}, {"pair": "Cu2–Cu4", "distance_Å": 6.44, "neighbours": 1, "spins": "opposed", "J_meV": 0.18}, {"pair": "Cu1–Cu4", "distance_Å": 3.06, "neighbours": 1, "spins": "parallel", "J_meV": 1.81}, {"pair": "Cu1–Cu4", "distance_Å": 3.12, "neighbours": 1, "spins": "parallel", "J_meV": 0.82}, {"pair": "Cu1–Cu4", "distance_Å": 5.22, "neighbours": 1, "spins": "parallel", "J_meV": 0.14}, {"pair": "Cu1–Cu4", "distance_Å": 5.5, "neighbours": 1, "spins": "opposed", "J_meV": 0.03}, {"pair": "Cu1–Cu4", "distance_Å": 6.43, "neighbours": 1, "spins": "parallel", "J_meV": 0.11}, {"pair": "Cu1–Cu3", "distance_Å": 3.12, "neighbours": 1, "spins": "opposed", "J_meV": -2.95}, {"pair": "Cu1–Cu3", "distance_Å": 5.08, "neighbours": 1, "spins": "opposed", "J_meV": -0.2}, {"pair": "Cu1–Cu3", "distance_Å": 5.11, "neighbours": 1, "spins": "opposed", "J_meV": 0.06}, {"pair": "Cu1–Cu3", "distance_Å": 5.18, "neighbours": 1, "spins": "parallel", "J_meV": 0.17}, {"pair": "Cu1–Cu3", "distance_Å": 6.42, "neighbours": 1, "spins": "opposed", "J_meV": 0.23}, {"pair": "Cu3–Cu4", "distance_Å": 3.27, "neighbours": 1, "spins": "opposed", "J_meV": -0.19}, {"pair": "Cu3–Cu4", "distance_Å": 4.88, "neighbours": 1, "spins": "parallel", "J_meV": 0.47}, {"pair": "Cu3–Cu4", "distance_Å": 5.11, "neighbours": 1, "spins": "opposed", "J_meV": 0.31}, {"pair": "Cu3–Cu4", "distance_Å": 5.38, "neighbours": 1, "spins": "opposed", "J_meV": 0.02}, {"pair": "Cu3–Cu4", "distance_Å": 5.95, "neighbours": 1, "spins": "opposed", "J_meV": -1.46}, {"pair": "Cu3–Cu4", "distance_Å": 6.18, "neighbours": 1, "spins": "opposed", "J_meV": -0.17}, {"pair": "Cu3–Cu4", "distance_Å": 6.27, "neighbours": 1, "spins": "parallel", "J_meV": -0.49}, {"pair": "Cu3–Cu4", "distance_Å": 6.42, "neighbours": 1, "spins": "opposed", "J_meV": 0.07}, {"pair": "Cu3–Cu4", "distance_Å": 6.75, "neighbours": 1, "spins": "parallel", "J_meV": 0.03}, {"pair": "Cu3–Cu3", "distance_Å": 4.02, "neighbours": 2, "spins": "opposed", "J_meV": -0.85}, {"pair": "Cu4–Cu4", "distance_Å": 5.18, "neighbours": 2, "spins": "parallel", "J_meV": 0.28}, {"pair": "Cu1–Cu1", "distance_Å": 5.41, "neighbours": 2, "spins": "parallel", "J_meV": 0.06}, {"pair": "Cu1–Cu1", "distance_Å": 5.64, "neighbours": 2, "spins": "opposed", "J_meV": 0.03}, {"pair": "Cu1–Cu1", "distance_Å": 6.06, "neighbours": 2, "spins": "parallel", "J_meV": -0.03}, {"pair": "Cu2–Cu2", "distance_Å": 5.51, "neighbours": 2, "spins": "opposed", "J_meV": -0.04}, {"pair": "Cu2–Cu2", "distance_Å": 5.51, "neighbours": 2, "spins": "parallel", "J_meV": 0.04}]}, "structure": {"cell": {"a": 6.063, "b": 8.527, "c": 14.98}, "sites": [["Cu", "4a", 0.0306, 0.1175, 0.1398], ["Cu", "4a", 0.0403, 0.3788, 0.8654], ["Cu", "4a", 0.1886, 0.1655, 0.5737], ["Cu", "4a", 0.2266, 0.8979, 0.2859], ["V", "4a", 0.2052, 0.5627, 0.58], ["V", "4a", 0.2246, 0.2783, 0.3455], ["O", "4a", 0.0143, 0.8921, 0.177], ["O", "4a", 0.0411, 0.1483, 0.8808], ["O", "4a", 0.0363, 0.6058, 0.8319], ["O", "4a", 0.0676, 0.3419, 0.1217], ["O", "4a", 0.2084, 0.5733, 0.4689], ["O", "4a", 0.2211, 0.2095, 0.449], ["O", "4a", 0.2156, 0.9379, 0.5622], ["O", "4a", 0.2152, 0.3724, 0.6154], ["O", "4a", 0.2232, 0.6719, 0.2856], ["O", "4a", 0.2414, 0.1216, 0.2746], ["H", "4a", 0.2372, 0.6364, 0.2226], ["H", "4a", 0.2722, 0.1015, 0.0014]], "relaxed_in": "r²SCAN+U (U = 3 eV on Cu and 1 eV on V)", "starting_structure": "a measured one from the Crystallography Open Database"}, "ground_state": {"method": "r²SCAN+U", "program": "dft", "energy_above_hull_meV_per_atom": 0, "magnetic_order": "antiferromagnetic"}, "notes_on_the_results": {"notes": ["They are fitted to E = −Σ J e·e over pairs of unit vectors, so a positive J favours parallel spins. There are 64 couplings, out to 7.4 Å, which take in those of longer bonds. Of the couplings, 22 are too small to tell from none, and taken as none. The fit has no separate term for one bond within that reach, at 7.33 Å, so its coupling is either missing or taken in by others. The fit misses the energies by 0.02 meV per spin, where those energies span 6.8 meV per spin.", "All of one atom's couplings add up to: Cu1 +12.6, Cu2 +7.74, Cu3 +7.55, Cu4 +4.26 meV. In such a sum each counts as positive where it favours this order. In the model, parallel spins lie 5.5 meV per spin above this order, with the structure held.", "In the model this order is stable against every small turn, so no spiral, canting or other order lies lower.", "In one direction its order has next to no stiffness, since its layers or chains are hardly coupled or since couplings cancel, and a lone layer or chain of such spins never quite orders. So the Monte Carlo's figure is only an estimate: the temperature at which the order spreads across the finite sample that was simulated, or across one of its layers. Whether and where the real crystal orders would depend on its anisotropy and on quantum fluctuations, which are left out."]}, "run_times": {"this_property": ["r²SCAN+U single point, 120 runs (spin-polarised): from 33 s (72 atoms, 12 k-points) to 9.5 min (144 atoms, 8 k-points) on 16 vCPUs, summing to 6.0 h.", "UppASD, classical Heisenberg Monte Carlo temperature scan with the model's ground state and spin waves (16 spins and 168 couplings per cell, supercells of some thousands of spins): 39 s on 16 vCPUs (AMD EPYC).", "Together these used 95 vCPU-hours."]}}